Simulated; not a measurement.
{"material": "amorphous Nb₀.₈Pr₀.₂O₂.₃ on GaN", "family": "amorphous insulators on GaN and silicon carbide", "design": {"channel": "GaN", "host": "Nb", "guest": "Pr", "share": 0.2, "nitrogen": 0}, "what": "band alignment of amorphous Nb₀.₈Pr₀.₂O₂.₃ on GaN(0001)", "method": "The line-up is the mean of 10 stacks in r²SCAN, and the insulator's edges are the median of 6 vibrating cells in dielectric-dependent PBE0. All were quenched with the learned potential PET-MAD. The channel's edges are HSE06's, with spin–orbit coupling. The code is our DFT code, but for the channel's lattice and spin–orbit shift and the permittivity, which are VASP's. The interfaces are abrupt, with no interlayer. A stack has a gap if r²SCAN gives it over 0.3 eV at its one k-point. The others are averaged in, and the barriers are unsound if they are the majority. The optical permittivity is from r²SCAN in VASP.", "check_against_measurements": {"summary": "Barriers for holes were compared with 18 photoemission values from three groups, mostly of simple oxides on GaN. A change of insulator within one group's values was 0.63 eV off, against 1.03 eV for predicting no change, but among the metal oxides alone it was hardly better than predicting no change. Barriers for electrons failed the same check (1.6 eV off, no better than no change), and oxynitrides, the interface's own dipole and the other properties are unchecked.", "properties": {"barrier for holes": {"bar": "missed, with an error in a change of 0.63 eV, where 0.5 was allowed and predicting no change gives 1.03", "least_change_taken_as_resolved": "0.65 eV"}}, "failed": {"barrier for electrons": "an error in a change of 1.63 eV, against a bar of 0.50 and 1.60 for predicting no change"}}, "known_limit": "Against 12 measured cases on GaN and SiC, ten of this method's conduction edges were within about 0.8 eV, as often high as low. MgO's was about 3 eV too low, and that of an oxide of Al and Ti 1.5 eV too high. So a change in the barrier for electrons between insulators was no better than predicting none. Where our DFT code holds a lanthanide's 4f shell in the core, it uses pslibrary's PAW files with an added f projector. That projector was set by agreement with VASP, so a repeat in VASP isn't wholly independent.", "caveats": ["The learned potential treated Pr as La. DFT has Pr with its 4f shell in the core, so the edges leave out any 4f levels.", "By our own rule, a cell is partly crystallised if its cations' strongest Bragg peak is over half a perfect crystal's. Glassy ones have 0.15 to 0.4 of it, and some lie between.", "The hybrid's gaps of these glasses can miss those of real films by about 2 eV either way. Silica's is 9.9 eV against a measured 8.9 (Afanas'ev and Stesmans, 2000), and MgO's barriers on GaN are 2.3 eV for holes and 0.1 for electrons, against a measured 1.2 and 2.8 (Supardan and colleagues, 2019)."], "percent_of_stacks_with_a_gap": 100.0, "channel_gap_ev": 3.154, "values": {"electron_barrier_ev": 1.241, "hole_barrier_ev": 0.966, "insulator_gap_ev": 5.361}, "standard_errors_of_sampling": {"electron_barrier_ev": 0.117, "hole_barrier_ev": 0.14, "insulator_gap_ev": 0.145}, "partly_crystallised_but_counted_with_the_rest": {"stacks": "0 of 10", "cells_of_the_glass": "0 of 6"}, "definitions": "The barrier for holes is the channel's valence edge less the insulator's, and that for electrons is the insulator's conduction edge less the channel's. By our own rule, the glass's valence edge passes over one filled level for every 20 anions, which in oxides usually puts it 0.2 to 0.7 eV under the highest, and with nitrogen can put it further. Its conduction edge passes over up to as many empty levels that are spread over fewer than ten atoms.", "run_times": ["r²SCAN and HSE06 on the channel's crystal in our DFT code (4 atoms): 11 s on 16 vCPUs (Intel Xeon).", "melt, quench and vibrations of the glass with PET-MAD, 6 runs (99 atoms): 1,086 to 1,488 s each on 4 vCPUs (Intel Xeon).", "r²SCAN relaxation of the glass in our DFT code, 6 runs (99 atoms): 230 to 837 s each on 16 vCPUs (AMD EPYC).", "levels of the glass in our DFT code, once with HSE06 and twice with dielectric-dependent PBE0, 6 runs (99 atoms): 269 to 828 s each on 16 vCPUs (AMD EPYC, Intel Xeon).", "melt and quench of the insulator on the channel with PET-MAD, 10 runs (276 atoms): 1,212 to 19,611 s each on 16 vCPUs (AMD EPYC).", "r²SCAN relaxation of the stack in our DFT code, 10 runs (366 atoms): 498 to 903 s each on 16 vCPUs (AMD EPYC, Intel Xeon)."]}